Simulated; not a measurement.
{"formula": "Ca4P6O19", "space_group": "P-1", "property": "spin–orbit splittings at the band edges", "method": {"name": "r²SCAN with spin–orbit coupling", "program": "dft", "known_error": "In our tests on 11 semiconductors with no atom heavier than tellurium, r²SCAN's split-off energies were typically 5% under the measured ones (in Carrier and Wei, arXiv:cond-mat/0403409), while its gaps are usually too narrow, and its spin splittings have had only one test against measurement (Sakano et al., arXiv:1205.3005)."}, "notes": ["The bands, and so the gap, were made self-consistent with spin–orbit coupling, with no atom moved.", "The crystal has an inversion, which with time reversal keeps every level twofold, so no band's spins are split.", "Coordinates of k are in the reciprocal axes of the conventional cell.", "The remaining notes are on the crystal's structure and ground state.", "The gap in r²SCAN is typically 20 to 30% too narrow, by our tests."], "values": {"r²SCAN_gap_without_the_coupling_eV": 6.28, "r²SCAN_gap_with_the_coupling_eV": 6.28, "valence_top_at": "zone-boundary point k = (0, 0, 0.5)", "conduction_bottom_at": "Γ", "valence_spin_splitting_meV": 0, "valence_spin_splitting_coefficient_α_eV_Å": 0, "conduction_spin_splitting_meV": 0, "conduction_spin_splitting_coefficient_α_eV_Å": 0}, "structure": {"cell": {"a": 6.872, "b": 9.173, "c": 12.82, "alpha": 109.59, "beta": 99.91, "gamma": 91.63}, "sites": [["Ca", "2i", 0.0264, 0.1837, 0.1478], ["Ca", "2i", 0.0986, 0.6484, 0.3338], ["Ca", "2i", 0.1878, 0.0094, 0.6348], ["Ca", "2i", 0.3537, 0.8716, 0.1223], ["P", "2i", 0.125, 0.1875, 0.88], ["P", "2i", 0.2049, 0.6307, 0.6212], ["P", "2i", 0.2728, 0.0526, 0.3754], ["P", "2i", 0.2857, 0.4621, 0.0923], ["P", "2i", 0.3733, 0.3314, 0.5833], ["P", "2i", 0.465, 0.759, 0.8496], ["O", "2i", 0.0023, 0.1172, 0.9436], ["O", "2i", 0.0061, 0.7753, 0.2126], ["O", "2i", 0.0496, 0.5941, 0.6795], ["O", "2i", 0.1113, 0.0958, 0.2973], ["O", "2i", 0.1286, 0.4324, 0.1523], ["O", "2i", 0.1601, 0.7245, 0.5462], ["O", "2i", 0.1792, 0.9681, 0.4417], ["O", "2i", 0.2197, 0.2677, 0.6307], ["O", "2i", 0.2404, 0.35, 0.9652], ["O", "2i", 0.2891, 0.0892, 0.8369], ["O", "2i", 0.2887, 0.477, 0.5504], ["O", "2i", 0.3066, 0.8138, 0.9163], ["O", "2i", 0.3355, 0.6204, 0.0943], ["O", "2i", 0.3502, 0.1336, 0.1202], ["O", "2i", 0.3892, 0.2156, 0.4635], ["O", "2i", 0.3902, 0.7255, 0.7181], ["O", "2i", 0.4241, 0.6185, 0.3492], ["O", "2i", 0.4378, 0.9725, 0.3201], ["O", "2i", 0.4901, 0.4047, 0.1422]], "relaxed_in": "r²SCAN", "starting_structure": "a calculated one from the Materials Project"}, "ground_state": {"method": "r²SCAN", "program": "dft", "energy_above_hull_meV_per_atom": 1, "magnetic_order": "none"}, "notes_on_the_results": {"notes": ["Without the coupling, neither edge is a threefold level that lies clear of the other bands, so no split-off energy is given."]}, "run_times": {"this_property": ["r²SCAN+SOC single point with band energies (58 atoms, 18 k-points, with a search for the band edges over many further k-points): 88 s on 16 vCPUs (AMD EPYC)."]}}